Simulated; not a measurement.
{"formula": "TiP4O12", "space_group": "C2/c", "property": "orbital make-up of the electronic states", "method": {"name": "r²SCAN, with Löwdin's projections of the states", "program": "our DFT code", "known_error": "In our tests on 61 crystals, our DFT code and VASP agreed within 0.05 eV on a centre and 1 point on a share nine times in ten, but another choice of orbitals often changes a share by 10 to 60% of itself, and typically moves a centre by 0.1 eV, or by 0.3 for an early metal's d and 0.7 for a metal's p."}, "notes": ["Our DFT code projects the states on free atoms' orbitals, made orthogonal by Löwdin's method, and our own script averages over energy, so counts and shares are approximate.", "A shell's centre is the mean energy of the middle 80% of its filled states, over all its element's atoms, and its marks are the means around their 10% and 90% points. Its count includes its share of the bonds, so a formally empty shell has one too.", "Energies are from the valence-band top, and states are counted down to −12 eV. A shell may have gaps between its marks, so its centre is a mean and needn't be a level. Weight in a distant band can pull a mark far out, and the centre too.", "The shares of the highest filled and the lowest empty state are means over any states that are degenerate with them. Those within 0.3 eV can differ, since a flatter band nearby can outweigh that state.", "The rest of the states lies in shells that aren't named, such as most elements' outer s, or in no orbital, as between the atoms. Most metals' empty p shells aren't projected on, so their neighbours' counts and shares take in part of that weight.", "The remaining notes are on the crystal's structure and ground state.", "The gap in r²SCAN is typically 20 to 30% too narrow, by our tests."], "caution": "Some of these results are doubtful; see the notes after them.", "values": {"filled_shells": {"Ti 3d": {"electrons_per_atom": 1.9, "centre_eV": -4.31, "lower_mark_eV": -7.1, "upper_mark_eV": -1.6}, "P 3p": {"electrons_per_atom": 1.1, "centre_eV": -6.02, "lower_mark_eV": -10.4, "upper_mark_eV": -1.6}, "O 2p": {"electrons_per_atom": 5.0, "centre_eV": -3.26, "lower_mark_eV": -7.7, "upper_mark_eV": -0.5}}, "shares_within_0.3_eV_of_the_valence_band_top_percent": {"O 2p": 93, "P 3p": 4, "Ti 3d": 1, "the rest": 3}, "shares_within_0.3_eV_of_the_conduction_band_bottom_percent": {"Ti 3d": 81, "O 2p": 13, "P 3p": 3, "the rest": 3}, "shares_of_the_highest_filled_state_percent": {"O 2p": 94, "P 3p": 3, "Ti 3d": 1, "the rest": 2}, "shares_of_the_lowest_empty_state_percent": {"Ti 3d": 83, "O 2p": 10, "P 3p": 3, "the rest": 3}}, "structure": {"cell": {"a": 8.074, "b": 11.381, "c": 9.364, "beta": 94.24}, "sites": [["Ti", "4e", 0, 0.1165, 0.25], ["P", "8f", 0.046, 0.3277, 0.0349], ["P", "8f", 0.2428, 0.0318, 0.532], ["O", "8f", 0.0046, 0.2877, 0.6084], ["O", "8f", 0.103, 0.2404, 0.1518], ["O", "8f", 0.0976, 0.4066, 0.3963], ["O", "8f", 0.1374, -0.0018, 0.6507], ["O", "8f", 0.1612, 0.1071, 0.415], ["O", "8f", 0.1972, 0.4195, 0.0472]], "relaxed_in": "r²SCAN", "starting_structure": "a calculated one from the Materials Project"}, "ground_state": {"method": "r²SCAN", "program": "our DFT code", "energy_above_hull_meV_per_atom": 39, "magnetic_order": "none"}, "notes_on_the_results": {"notes": ["What a shell has below the lowest energy that is counted, as in the 2s bands of N, O and F, is left out, so its count can be short. That limit may run through a band here, so the marks and centres of P 3p may depend on it.", "The remaining notes are on the crystal's structure and ground state.", "Another structure of this formula, one from the Materials Project in space group Pbcn, lies 21 meV per atom below the crystal."]}, "run_times": {"this_property": ["Our DFT code, r²SCAN single point with density of states (34 atoms, 48 k-points, 486-point k-mesh for the density of states): 77 s on 16 vCPUs (AMD EPYC)."]}}